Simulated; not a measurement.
{"formula": "Li2O", "space_group": "Pnma", "property": "point defect", "of": {"defect": "Ca on Li's site", "site": ["Li", "4c", 0.011, 0.25, 0.159]}, "method": {"name": "r²SCAN supercell at one k-point, searched from several starting structures in PBEsol, corrected for its size, and set against HSE06's band edges", "program": "VASP 6.6.1, with our DFT code for the band edges and the permittivity, and pydefect 0.10.1 for the correction", "known_error": "Twenty donors' levels were 0.15 eV from measured ones on average, but the seven deeper than 0.1 eV were 0.4 off and the worst 1.4; formation energies were 0.5 eV off for Schottky and Frenkel pairs, nearly all in halides, and a like calculation of neutral oxygen vacancies was 0.8 eV off."}, "notes": ["This Ca has its usual valence at a charge of +1, so at −2 the last electrons may be trapped on the host's atoms beside it. Only the nearest neighbours are listed, so longer bonds may be left out.", "The remaining notes are on the crystal's structure and ground state.", "The gap in r²SCAN is typically 20 to 30% too narrow, by our tests."], "caution": "Some of these results are doubtful; see the notes after them.", "values": {"stable_charges": null, "transition_levels": null, "formation_energy_with_fermi_level_at_valence_band_top_eV": null, "formation_energy_with_fermi_level_in_mid_gap_eV": null}, "structure": {"cell": {"a": 5.054, "b": 3.089, "c": 5.813}, "sites": [["Li", "4c", 0.011, 0.25, 0.159], ["Li", "4c", 0.141, 0.25, 0.5799], ["O", "4c", 0.2541, 0.25, 0.9005]], "relaxed_in": "r²SCAN", "starting_structure": "a calculated one from the Materials Cloud three-dimensional crystals database, as copied in the data set Massive Atomic Diversity"}, "ground_state": {"method": "r²SCAN", "program": "our DFT code", "energy_above_hull_meV_per_atom": 89, "magnetic_order": "none"}, "notes_on_the_results": {"notes": ["Charges from +1 to −3 were calculated, in a supercell of 96 atoms whose images lie 9.9 Å apart. There, at one mean-value k-point, away from Γ, VASP relaxed 21 defect structures with PBEsol, and then, with r²SCAN, the best at each charge that the defect held. A relaxation stops, often at its first step in the second functional, once it is predicted to gain under 4 meV more in the first or 8 meV in the second, and that gain is counted. One that runs out of steps may have up to 50 meV left. The size correction (after Kumagai and Oba) uses a static permittivity of 11.6 to 14.8 by axis. Of two sites it is on the one that is lowest at a charge of +1, by 0.76 eV in PBEsol. Its other charges were started only there, and on another site its levels may differ.", "The band edges are HSE06's, by our DFT code, 7.5 eV apart. Aligned by the mean electrostatic potential, HSE06's valence-band top lies 0.83 eV below r²SCAN's, and its conduction-band bottom 0.07 eV above r²SCAN's, whose gap is 6.59 eV with the supercell's settings. Unless it is said below, a deep level stays put while those edges move, so its depth changes by that edge's shift.", "The defect's levels aren't settled, since at a charge of −3 the whole cell rearranged. Started from the same rearrangement, the perfect supercell gains nothing that matters in PBEsol, so the rearrangement is the defect's own, and reaches too far for this cell.", "The study goes on without counting those runs of the defect, so none of the numbers below is settled. As the Fermi level rises through the gap, the defect's charge goes from +1 to 0, then −1, then −2. (+1/0) lies 6.51 eV above the valence-band top and 0.98 eV below the conduction-band bottom. (0/−1) lies 6.69 eV above the valence-band top and 0.80 eV below the conduction-band bottom. (−1/−2) lies 6.71 eV above the valence-band top and 0.78 eV below the conduction-band bottom. A missing state could only deepen the donor level.", "At a charge of +1, it has 6 O at 2.19 to 2.65 Å and 6 Li at 2.39 to 2.55 Å, where Li had 5 O at 1.94 to 2.40 Å and 6 Li at 2.30 to 2.53 Å. At a charge of 0, with one unpaired electron and 62% of the atoms' spin on one Ca, two Li and one O, it has 5 O at 2.24 to 2.41 Å and 8 Li at 2.46 to 2.71 Å, where Li had 5 O at 1.94 to 2.40 Å and 8 Li at 2.30 to 2.53 Å. At a charge of −1, it has 5 O at 2.20 to 2.44 Å and 7 Li at 2.40 to 2.69 Å, where Li had 5 O at 1.94 to 2.40 Å and 6 Li at 2.30 to 2.53 Å, and lies 0.5 Å off the site, and one O atom has moved 1.0 Å off its site. At a charge of −2, with one unpaired electron and 52% of the atoms' spin on one Ca and three Li, it has 6 O at 2.28 to 2.77 Å and 8 Li at 2.35 to 2.76 Å, where Li had 6 O at 1.94 to 2.87 Å and 7 Li at 2.30 to 2.53 Å, and lies 0.6 Å off the site, and one O atom has moved 1.1 Å off its site.", "Formation energy, not settled: 1.92 eV with the Fermi level in mid-gap (−1.82 eV at the valence-band top and 3.11 eV at the conduction-band bottom), under the conditions of growth that favour the defect most, with chemical potentials, counted from the elements at 0 K, of −0.89 eV for Ca and 0.00 eV for Li, in equilibrium with elemental Li and solid Li₂CaO₂ from OQMD. Where the energy is below zero, the defect would form until it had moved the Fermi level.", "At a charge of 0 the defect can capture a hole from the valence-band top, which frees 6.51 eV. Its luminescence isn't settled, since its levels aren't, so these numbers are only for information. The atoms then move, by 3.3 amu^½ Å in mass-weighted distance, and give 1.95 eV to phonons, so the emission peaks at 4.56 eV. Of that relaxation, 0.58 eV is the correction for the cell's size, mostly for the ions' polarisation beyond it. The motion and its forces are only those within the cell. By the forces that set off that motion, the phonons' mean energy is 58 meV, and so the Huang–Rhys factor is 34. That makes the band 0.79 eV wide at half its height in the cold, and 0.88 eV at 300 K. The two states' parabolas cross 2.7 eV up, which is the classical barrier to capture without light. Any error in HSE06's gap passes into these energies.", "At a charge of −3 at least one starting structure didn't settle, or rearranged the whole cell, and is left out.", "These further numbers aren't settled. Another state at a charge of −3 isn't counted, since the whole cell rearranged. If it is counted, then by r²SCAN's own states, at +1, 0, −1, −2 and −3, (+1/−3) lies 1.01 eV below the conduction-band bottom.", "The remaining notes are on the crystal's structure and ground state.", "The crystal lies 89 meV per atom above another structure of this formula, a measured one (COD 4121514) in space group Fm-3m."]}, "run_times": {"this_property": ["Our DFT code, r²SCAN single point (12 atoms, 108 k-points): 5 s on 4 vCPUs (AMD EPYC).", "Our DFT code, HSE06 single point (12 atoms, 72 k-points): 8 s on 16 vCPUs (AMD EPYC).", "Our DFT code, r²SCAN single point with band energies (12 atoms, 250 k-points, bands at 4 k-points): 6 s on 4 vCPUs (AMD EPYC).", "Our DFT code, r²SCAN DFPT Γ-point phonons, permittivity and Born charges with their ground state (12 atoms, 108 k-points, further k-points of its own for the field's response): 8 s on 16 vCPUs (AMD EPYC).", "pydefect, finite-size charge corrections, 25 runs: 2 to 4 s each on 4 vCPUs, summing to 62 s.", "Its runs, timed or not, include those on the perfect crystal, and any on an element, but not those behind its hull of competing phases."]}}